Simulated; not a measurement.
{"material": "amorphous Ge₁₈Se₄₈Te₃₄", "nominal_atomic_percent": {"Ge": 18.0, "Se": 48.0, "Te": 34.0}, "how_its_cells_were_made": "A learned potential (a NEP) cooled 6 melts of about 100 atoms (starting temperature 1200 K) at 0.7 K/ps, under 0.3 GPa, and another, PET-MAD, annealed them. VASP, in r²SCAN+rVV10 without spin, then relaxed each glass's atoms and volume at 0 K. The melts were cooled under a load, which was chosen to bring six trial glasses near their measured densities. So fast a quench leaves more disorder than a real glass has, and the composition may really crystallise or unmix.", "cell": "Number 5 of 6. One cell's values scatter about the glass's.", "atoms_in_the_cell": {"Ge": 18, "Se": 48, "Te": 34}, "structure": {"method": "A learned potential's quench, last relaxed in r²SCAN+rVV10 by our DFT code.", "cubic_cell_side_angstrom": 14.906, "positions_angstrom": {"Ge": [[11.99, 5.17, 0.13], [6.71, 14.72, 10.56], [12.75, 12.17, 4.41], [3.81, 5.12, 1.26], [12.67, 2.3, 12.69], [5.22, 13.45, 3.36], [9.18, 1.06, 7.67], [2.76, 8.45, 0.73], [3.9, 10.99, 2.09], [11.28, 4.82, 3.74], [8.65, 10.5, 0.15], [1.36, 9.4, 10.69], [13.48, 9.14, 5.45], [4.78, 2.03, 2.48], [9.77, 0.06, 12.94], [11.21, 13.02, 1.06], [8.42, 11.84, 11.88], [14.73, 7.46, 13.32]], "Se": [[2.32, 11.52, 10.22], [7.22, 12.48, 9.97], [10.15, 0.16, 0.37], [6.1, 0.16, 1.84], [10.36, 9.7, 13.6], [13.78, 13.2, 9.05], [12.19, 14.01, 3.0], [0.59, 8.2, 8.76], [13.0, 3.03, 0.04], [14.84, 12.73, 5.32], [2.99, 8.14, 11.87], [13.09, 10.1, 3.28], [3.07, 8.99, 3.03], [8.36, 7.76, 6.76], [9.0, 9.55, 11.63], [13.4, 0.05, 12.86], [7.4, 0.37, 12.78], [10.49, 2.05, 11.84], [2.61, 5.66, 3.26], [7.21, 11.99, 13.93], [10.7, 14.51, 8.59], [5.32, 1.92, 4.77], [11.24, 9.19, 6.31], [2.36, 5.14, 8.35], [12.44, 6.8, 13.39], [3.59, 10.46, 14.66], [9.67, 4.62, 14.79], [4.35, 0.01, 10.58], [9.98, 6.95, 9.41], [11.17, 2.5, 3.51], [5.83, 3.95, 1.57], [4.42, 6.96, 14.83], [14.2, 6.87, 5.42], [14.37, 9.54, 12.15], [0.48, 7.81, 0.68], [2.91, 12.93, 3.04], [12.74, 5.98, 2.25], [6.18, 11.44, 2.54], [14.2, 3.7, 11.46], [2.44, 1.99, 1.92], [8.84, 0.45, 5.35], [9.8, 3.43, 7.57], [4.93, 5.52, 11.32], [10.53, 12.98, 11.95], [6.84, 6.04, 7.54], [5.47, 13.44, 5.72], [9.56, 11.58, 2.05], [7.02, 1.27, 8.71]], "Te": [[13.28, 4.41, 9.14], [0.41, 13.04, 11.08], [11.19, 11.77, 6.53], [12.03, 5.7, 6.1], [12.45, 1.64, 5.73], [7.64, 3.93, 6.28], [1.81, 13.2, 14.22], [3.74, 3.41, 6.12], [6.92, 9.27, 5.36], [1.14, 1.75, 9.11], [8.54, 6.16, 13.14], [0.17, 10.67, 6.87], [1.57, 6.0, 12.05], [8.82, 5.68, 3.48], [7.43, 8.4, 1.15], [1.34, 0.81, 4.75], [4.62, 4.22, 9.06], [9.07, 4.98, 10.66], [13.37, 0.84, 8.67], [2.6, 7.48, 7.23], [3.83, 1.77, 12.48], [8.0, 12.99, 5.78], [12.88, 11.52, 14.58], [12.57, 7.0, 9.52], [2.24, 3.62, 14.77], [5.98, 3.46, 12.41], [0.48, 0.66, 14.44], [14.77, 3.02, 5.25], [2.66, 0.47, 7.23], [9.47, 8.31, 3.03], [6.2, 8.66, 9.59], [5.37, 10.19, 7.61], [0.21, 11.9, 1.18], [4.51, 5.93, 5.0]]}}, "density": {"method": "The volume that VASP's r²SCAN+rVV10 gave after the learned potential's quench.", "known_error": "It was about 4% under the measured density in 32 chalcogenide glasses and films.", "g_per_cm3": 4.73}, "thermal_conductivity": {"method": "Calculated by the harmonic theory of Allen and Feldman, in r²SCAN+rVV10 without spin, by our plane-wave PAW DFT code. That relaxed the cell's atoms again at its volume, to 0.003 eV/Å, and found its force constants by perturbation theory, at 300 eV and Γ. They were interpolated to 4×4×4 wavevectors. The long-ranged forces of the Born charges are left out in this cell, where the filled and empty levels at that k-point, which may be a defect's, lie within 0.5 eV, and the levels there are smeared by 0.05 eV. A mode's diffusivity sums its couplings to the others by the heat flux, and we gave that sum's delta function a Gaussian's standard deviation of 0.33 meV, which is four spacings of the lower half of the modes. The modes have Bose–Einstein statistics, and the structure is frozen at every temperature. Anharmonicity, the long free paths of sound waves, any electrons' heat and a film's interfaces are left out.", "known_error": "It usually reads low, and it failed its check on changes. For about 35 chalcogenide glasses and films at room temperature, it gave a median of about 0.75 of the measured value, and 0.6 to 1.15 for eight in ten. Most bulk selenides read about 0.7, as did Ge₂Sb₂Te₅, the best-measured film, while one laboratory's films and two Te-rich glasses mostly read high. It followed the changes among bulk Ge–Ga–Se glasses, but among like tellurides it did worse than assuming none. Other temperatures are unchecked, and many such glasses soften or crystallise below 600 K.", "at_300_k_w_per_m_k": 0.128, "along_x_y_and_z_at_300_k_w_per_m_k": [0.0949, 0.163, 0.127], "by_temperature_w_per_m_k": {"100 K": 0.119, "150 K": 0.125, "200 K": 0.127, "250 K": 0.128, "300 K": 0.128, "400 K": 0.129, "500 K": 0.129, "600 K": 0.129}}, "run_times": ["r²SCAN+rVV10 relaxation, perturbation theory and Allen–Feldman sums in our DFT code (100 atoms): 2,639 s on 16 vCPUs (AMD EPYC)."]}